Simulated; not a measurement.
{"step": "Ru(C6H6)(chd)* + O* → Ru(cyclo[CH2CHCHCHCHCH])(C6H6)* + OH*", "covered_by": "O*, 12 in the cell, or 7.5 a nm²", "abbreviations": {"chd": "1,3-cyclohexadiene, C6H8", "C6H6": "benzene, C6H6"}, "face": "Ru(0001)", "about": "Part of a network of reactions for the thermal atomic layer deposition of Ru on itself. The slab was cut from the crystal at rev-vdW-DF2's lattice (a = 2.711, c = 4.276 Å), and is 6.4 Å thick, with its lowest 50% of atoms held. In rev-vdW-DF2's tests of this slab with Cl, CO and an adatom, a finer k-mesh than the energies' moved an energy of adsorption by up to 0.01 eV (0.5%), a wider cell (where the site was the same) by 0.01 eV (0.6%), and more held layers by 0.07 eV (3.3%), where the percentages are of those energies' mean size.", "method": "Plane-wave PAW DFT in our DFT code. rev-vdW-DF2 made the structures and vibrations, from starts that learned potentials proposed, and r²SCAN+rVV10, optB88-vdW and RPBE are single points on those structures. optB88-vdW is close kin to rev-vdW-DF2, so their agreement shows little. RPBE has no dispersion, so it binds large fragments too weakly, to the slab and to each other. A star marks what is adsorbed. Energies are electronic, with no zero-point energy unless they say so. PET-MAD ran with D3 dispersion. The slab is Ru100, with its lowest 50 atoms held, in a cell of 1.59 nm² by 27.5 Å, with a dipole correction. Its k-mesh is 2×2 shifted for structures and 3×3 shifted for energies, which are extrapolated from a Gaussian smearing of 0.2 eV. Each energy had a search for lower electronic states. rev-vdW-DF2's also tested for a magnet, and the other methods have spin only where it found one. In a bond or a structure the slab's atoms are marked (s) and the layer's (l), and z is from the slab's highest atom under the layer alone. Atoms count as bonded within 1.22 times the sum of their covalent radii plus 0.1 Å, and hollows of different stacking aren't told apart. Wavenumbers are with the slab held still, so by the reduced mass the stretch of a bond to one of its atoms is too low, by up to about half where that atom is much the lighter. The layer is held still too, so the stretch of a heavy atom's bond to one of its light atoms can be several times too low. The layer's copies are spectators, and whatever the equation names is added to them. Every structure has that same count, which stay whole on the slab but are arranged anew, and its energy is taken against the layer alone, as its own search arranged it, which needn't be the lowest way. What is added can squeeze the spectators into the rest of a small cell, which can cost more than on a wide face at this coverage. Only a metal atom that is added, bare or in a complex, may bond to spectators, and not if one of its ligands is their like. Any other bond to one counts as another species, and so as another step. Whether such a layer would form, or last at a process's temperature, isn't tested here. Each reactant and product is at its lowest found, in a cell of its own with the whole layer. But Ru(C6H6)(chd)* was sought by landing the free molecule, so a lower form may lie behind a barrier. A path may pass through such a form, and the values still count from the given one.", "the_layer_alone_in_rev-vdW-DF2": {"copies_by_their_bonds": {"O to 3 Ru": 12}}, "search": "The learned potential PET-MAD began 18 scans and 40 guesses with the bonds half made, tried tops in 112 further arrangements of the spectators, and refined the lowest. DFT tried 3 of its lowest paths, and a lower one may exist. Moves between sites, of the spectators too, are taken to be faster than the step.", "known_errors": ["Against 15 barriers of small molecules on Ru, Rh, Ir and NiAl, derived from measurements (three are those of functionals that match molecular beams, one of them RPBE), the mean absolute error was 0.41 eV (46% of the mean size) in rev-vdW-DF2, 0.50 (55%) in r²SCAN+rVV10, 0.35 (39%) in optB88-vdW and 0.16 (18%) in RPBE. On average rev-vdW-DF2 put the 7 from the gas 0.56 eV (77%) too low, the 5 splittings on the surface 0.29 eV (31%) too low and the 3 recombinations 0.28 eV (22%) too high. In rev-vdW-DF2, 29 differences between them of over 0.2 eV (0.87 on average) were 58% off, and 86% had the right sign. So rev-vdW-DF2 missed our pass mark (0.2 eV and 25%, with differences under 50% off and 85% right in sign). RPBE met it. Trends between faces are barely tested. No measured case had a halogen, a precursor or a large ligand, or was on Mo or a silicide.", "In all 26 whole reactions that were checked against tabulated enthalpies (of metal halides, carbonyls and RuO₄), all four methods put the way from the gaseous precursor to the film too far uphill, by a mean 1.6 to 1.9 eV a molecule (47% to 57% of the mean size). Their spread doesn't show this error, and how it's shared among the steps is unknown.", "That check is of clean faces. Among spectators only two values were checked, water's binding among O on Ru and CO's barrier to burning among O on Rh (with 0.44 of a layer, against the measured 0.5), and the mean absolute error was 0.18 eV (20% of the mean size) in rev-vdW-DF2, 0.33 (37%) in r²SCAN+rVV10, 0.18 (21%) in optB88-vdW and 0.27 (30%) in RPBE. These are too few for a pass.", "A lower arrangement may exist. A fragment that is no step's reactant has seldom had such a start.", "Of 161 random states and tops on covered faces, a search twice as long from another seed found one lower by over 0.1 eV for 29 (18%), by 1.12 eV at most, and only a higher one for 25. It found one for 1 of the 2 that had none.", "In 14 random cases with no spin in the narrower cells, VASP's r²SCAN+rVV10 gave the saddles' heights over their two ends within 0.008 eV of this program's on average (1.0% of their mean size), and 0.04 eV at worst."], "outcome": "The top is a saddle that was converged on DFT's forces, with a negative curvature along its mode. DFT relaxations from its two sides gave the structures before and after it. Those could stop at 0.05 eV/Å, so either may be a shelf and no true minimum.", "top_above_the_reactants_eV": {"covered": {"rev-vdW-DF2": 1.46, "r²SCAN+rVV10": 1.55, "optB88-vdW": 1.25, "RPBE": 0.93, "range": "0.62 eV, 48% of their mean size (0.30 eV without RPBE)"}, "clean": {"rev-vdW-DF2": 2.06, "r²SCAN+rVV10": 2.27, "optB88-vdW": 1.93, "RPBE": 1.76}}, "rise_of_the_top_from_the_clean_face_eV": {"rev-vdW-DF2": 0.46, "r²SCAN+rVV10": 0.52, "optB88-vdW": 0.34, "RPBE": 0.27, "range": "0.25 eV, 63% of their mean size (0.18 eV without RPBE)", "signs": "agree"}, "rates": {"about": "By transition-state theory, at kT/h over the highest in free energy of the top and the two sides, with no tunnelling, diffusion or count of equivalent paths. Where two fragments meet, a constant is per site, and is to be multiplied by both coverages. The adsorbate's atoms vibrate harmonically on a rigid slab, with imaginary modes and those under 50 cm⁻¹ raised to that, which understates the entropy of what is loosely bound. They leave out the layer's own vibrations and the entropy of its arrangements. The products apart have no energy here, so no rise to them is counted.", "°C": [200, 300, 400], "forward": {"rev-vdW-DF2_zero_point_change_to_the_top_eV": -0.14, "rev-vdW-DF2_prefactor_over_the_top_at_300_°C_per_s": "9.5e+12", "log10_rate_constant_per_s": {"rev-vdW-DF2": [-1.1, 1.4, 3.2], "r²SCAN+rVV10": [-2.1, 0.6, 2.5], "optB88-vdW": [1.1, 3.2, 4.7], "RPBE": [4.5, 6.1, 7.1], "range": [6.6, 5.5, 4.6], "range_without_RPBE": [3.2, 2.6, 2.2]}}}, "in_rev-vdW-DF2": {"apart": {"Ru(C6H6)(chd)*": "C to 1 Ru (×3)", "O*": "O to 3 Ru"}, "along_the_path": {"before": {"eV_against_the_top_on_the_structures_mesh": -1.12, "parting_C11–H13_Å": 1.11, "forming_H13–O28_Å": 2.6, "bonded": "C to 1 Ru; O to 3 Ru"}, "top": {"eV_against_the_top_on_the_structures_mesh": 0.0, "parting_C11–H13_Å": 1.39, "forming_H13–O28_Å": 1.19, "bonded": "O to 2 Ru"}, "after": {"eV_against_the_top_on_the_structures_mesh": -0.86, "parting_C11–H13_Å": 2.57, "forming_H13–O28_Å": 0.98, "bonded": "O to 2 Ru"}}, "at_the_top": {"bonds_to_the_slab_Å": {"O28–Ru(s)": [2.03, 2.04]}, "own_bonds_Å": {"Ru1–C2": 2.17, "Ru1–C4": 2.15, "C2–C4": 1.44, "Ru1–C6": 2.2, "C4–C6": 1.43, "C6–C8": 1.5, "C8–H10": 1.15, "C8–C11": 1.51, "C11–H13": 1.39, "Ru1–C14": 2.23, "C2–C14": 1.43, "C11–C14": 1.45, "Ru1–C16": 2.23, "Ru1–C18": 2.21, "C16–C18": 1.42, "Ru1–C20": 2.2, "C18–C20": 1.42, "Ru1–C22": 2.24, "C20–C22": 1.42, "Ru1–C24": 2.23, "C22–C24": 1.42, "Ru1–C26": 2.25, "C16–C26": 1.42, "C24–C26": 1.43, "H13–O28": 1.19}, "bader_charge_e": -0.06, "bader_charges_e": {"Ru1": 0.66, "C2": -0.11, "C4": -0.12, "C6": -0.11, "C8": 0.06, "C11": -0.12, "C14": -0.09, "C16": -0.07, "C18": -0.07, "C20": -0.06, "C22": -0.07, "C24": -0.08, "C26": -0.08, "O28": -0.87}, "work_function_eV": {"the_layer_alone": 6.06, "with_it": 3.87}, "wavenumbers_cm-1": "1205i 21 26 35 45 53 66 81 148 151 225 284 298 335 348 354 363 388 406 412 423 469 532 547 582 595 596 604 612 755 782 820 845 853 867 885 905 911 916 920 936 938 967 970 976 988 988 993 1001 1051 1081 1094 1113 1127 1129 1131 1135 1223 1264 1296 1317 1332 1356 1372 1393 1410 1422 1425 1440 1479 1486 2363 2994 3008 3062 3074 3085 3088 3093 3094 3095 3105 3106 3113", "to_the_nearest_spectators_Å": ["H5–O(l) 2.72", "O28–O(l) 2.73", "O28–O(l) 2.73"], "structure_Å": "Ru1 0.00 0.00 4.97; C2 -0.96 0.16 3.04; H3 -1.71 0.93 2.84; C4 0.44 0.44 2.91; H5 0.78 1.45 2.67; C6 1.33 -0.61 3.32; H7 2.39 -0.37 3.38; C8 0.95 -2.03 3.04; H9 1.65 -2.74 3.48; H10 1.07 -2.23 1.91; C11 -0.48 -2.28 3.47; H12 -0.65 -3.07 4.21; H13 -1.05 -3.00 2.42; C14 -1.33 -1.12 3.57; H15 -2.38 -1.27 3.85; C16 1.38 0.05 6.72; H17 2.37 -0.40 6.78; C18 1.23 1.37 6.19; H19 2.11 1.92 5.85; C20 -0.07 1.93 6.03; H21 -0.18 2.91 5.58; C22 -1.21 1.19 6.43; H23 -2.21 1.60 6.28; C24 -1.06 -0.13 6.93; H25 -1.94 -0.73 7.16; C26 0.24 -0.70 7.10; H27 0.35 -1.72 7.46; O28 -1.54 -3.49 1.44; Ru(s) -0.51 -4.43 -0.05; Ru(s) -1.77 -2.13 -0.05; O(l) -0.61 3.28 1.22; O(l) -0.60 -6.04 1.16; O(l) -3.17 -1.33 1.12"}}, "notes": ["Some of the clean face's values are from a cell of another width."], "run_times": ["a search for a fragment's layers with the learned potential PET-MAD (137 atoms): 3,325 s on 16 vCPUs (AMD EPYC).", "anneals by molecular dynamics, and relaxations with a learned potential, and not DFT (112 atoms): 113 s on one shared H100.", "relaxations with a learned potential, and not DFT (112 atoms): 1 s on one shared H100.", "rev-vdW-DF2 relaxation of a slab in our DFT code, 4 runs (112 atoms): 83 to 99 s each on 16 vCPUs (AMD EPYC).", "rev-vdW-DF2 single point on a slab in our DFT code, with a search for lower electronic states, 3 runs (112 atoms): 66 to 700 s each on 16 vCPUs (AMD EPYC).", "a search for a fragment's poses with the learned potential PET-MAD (127 atoms): 364 s on 16 vCPUs (AMD EPYC).", "a search for a step's saddles with the learned potential PET-MAD, 2 runs (128 to 140 atoms): 2,271 to 3,320 s each on 16 vCPUs (AMD EPYC, Intel Xeon).", "a search for a fragment's poses among spectators with the learned potential PET-MAD (139 atoms): 336 s on 16 vCPUs (AMD EPYC).", "rev-vdW-DF2 search for a saddle and its ends in our DFT code, with the learned potential PET-MAD choosing the steps (140 atoms): 3,038 s on 16 vCPUs (AMD EPYC).", "r²SCAN+rVV10 single point on a slab in our DFT code, with a search for lower electronic states, 2 runs (112 to 140 atoms): 411 to 412 s each on 16 vCPUs (AMD EPYC).", "optB88-vdW single point on a slab in our DFT code, with a search for lower electronic states, 2 runs (112 to 140 atoms): 93 to 141 s each on 16 vCPUs (AMD EPYC).", "RPBE single point on a slab in our DFT code, with a search for lower electronic states, 2 runs (112 to 140 atoms): 111 to 152 s each on 16 vCPUs (AMD EPYC).", "a run of our DFT code that needed more memory (140 atoms): 636 s on 16 vCPUs (Intel Xeon).", "rev-vdW-DF2 single point on a slab in our DFT code, with a search for lower electronic states (140 atoms): 633 s on 32 vCPUs (Intel Xeon).", "rev-vdW-DF2 force constants of an adsorbate by finite differences in our DFT code, 5 runs (140 atoms): 1,088 to 4,793 s each on 16 vCPUs (AMD EPYC, Intel Xeon)."]}